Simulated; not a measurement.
{"formula": "Bi3AsTe3S3", "space_group": "R3m", "property": "orbital make-up of the electronic states", "method": {"name": "r²SCAN+rVV10, with Löwdin's projections of the states", "program": "our DFT code", "known_error": "In our tests on 61 crystals, our DFT code and VASP agreed within 0.05 eV on a centre and 1 point on a share nine times in ten, but another choice of orbitals often changes a share by 10 to 60% of itself, and typically moves a centre by 0.1 eV, or by 0.3 for an early metal's d and 0.7 for a metal's p."}, "notes": ["Our DFT code projects the states on free atoms' orbitals, made orthogonal by Löwdin's method, and our own script averages over energy, so counts and shares are approximate.", "A shell's centre is the mean energy of the middle 80% of its filled states, over all its element's atoms, and its marks are the means around their 10% and 90% points. Its count includes its share of the bonds, so a formally empty shell has one too.", "Energies are from the valence-band top, and states are counted down to −17 eV. A shell may have gaps between its marks, so its centre is a mean and needn't be a level. Weight in a distant band can pull a mark far out, and the centre too.", "The shares of the highest filled and the lowest empty state are means over any states that are degenerate with them. Those within 0.3 eV can differ, since a flatter band nearby can outweigh that state.", "The rest of the states lies in shells that aren't named, such as most elements' outer s, or in no orbital, as between the atoms.", "These states are calculated without spin–orbit coupling, which would split Bi 6p and Te 5p, and could mix or swap the make-up of the band edges.", "The remaining notes are on the crystal's structure and ground state.", "Without spin–orbit coupling, the gap in r²SCAN+rVV10 of a compound of Pb, Bi or Po can be far wider than the real one, as it is in PbTe and Bi₂Te₃.", "With spin–orbit coupling a gap in r²SCAN+rVV10 is usually too narrow, so it needn't be nearer the real one than the gap without."], "structure": {"cell": {"a": 4.109, "c": 58.888}, "sites": [["Bi", "3a", 0, 0, 0], ["Bi", "3a", 0, 0, 0.1049], ["Bi", "3a", 0, 0, 0.4996], ["As", "3a", 0, 0, 0.6104], ["Te", "3a", 0, 0, 0.1977], ["Te", "3a", 0, 0, 0.4072], ["Te", "3a", 0, 0, 0.9176], ["S", "3a", 0, 0, 0.3034], ["S", "3a", 0, 0, 0.6905], ["S", "3a", 0, 0, 0.8029]], "relaxed_in": "r²SCAN+rVV10", "starting_structure": "a calculated one, made by putting other elements into a structure from the Materials Project or the Crystallography Open Database and relaxing it with the learned potential PET-OMat"}, "values": {"filled_shells": {"Bi 6s": {"electrons_per_atom": 2.0, "centre_eV": -10.48, "lower_mark_eV": -13.5, "upper_mark_eV": -3.8}, "Bi 6p": {"electrons_per_atom": 2.4, "centre_eV": null, "lower_mark_eV": null, "upper_mark_eV": -1.6}, "As 4s": {"electrons_per_atom": 1.9, "centre_eV": -10.59, "lower_mark_eV": -13.6, "upper_mark_eV": -3.3}, "As 4p": {"electrons_per_atom": 2.8, "centre_eV": null, "lower_mark_eV": null, "upper_mark_eV": -1.9}, "Te 5s": {"electrons_per_atom": 1.9, "centre_eV": -10.78, "lower_mark_eV": -12.7, "upper_mark_eV": -7.2}, "Te 5p": {"electrons_per_atom": 4.2, "centre_eV": -2.35, "lower_mark_eV": -5.5, "upper_mark_eV": -0.7}, "S 3p": {"electrons_per_atom": 4.7, "centre_eV": -2.74, "lower_mark_eV": -5.5, "upper_mark_eV": -0.9}}, "shares_within_0.3_eV_of_the_valence_band_top_percent": {"Te 5p": 52, "S 3p": 25, "Bi 6s": 10, "Bi 6p": 6, "As 4p": 4, "Te 5s": 1, "the rest": 2}, "shares_within_0.3_eV_of_the_conduction_band_bottom_percent": {"Te 5p": 33, "Bi 6p": 22, "As 4p": 21, "S 3p": 6, "Te 5s": 3, "As 4s": 3, "Bi 6s": 2, "the rest": 10}, "shares_of_the_highest_filled_state_percent": {"Te 5p": 49, "S 3p": 25, "Bi 6s": 12, "As 4p": 6, "Bi 6p": 3, "Te 5s": 1, "the rest": 3}, "shares_of_the_lowest_empty_state_percent": {"Te 5p": 39, "Bi 6p": 22, "As 4p": 14, "As 4s": 4, "S 3p": 3, "Bi 6s": 3, "Te 5s": 3, "the rest": 11}}, "ground_state": {"method": "r²SCAN+rVV10", "program": "our DFT code", "energy_above_hull_meV_per_atom": 39, "magnetic_order": "none"}, "notes_on_the_results": {"notes": ["Part of Bi 6p lies far down, among the s bands, which pull its lower mark down to −11.0 eV, and can pull its centre too, which comes out at −4.06 eV, so neither is given as a value.", "Part of As 4p lies far down, among the s bands, which pull its lower mark down to −9.5 eV, and can pull its centre too, which comes out at −4.10 eV, so neither is given as a value."]}, "run_times": {"this_property": ["Our DFT code, r²SCAN+rVV10 single point with density of states (10 atoms, 8×8×8 k-mesh, 16×16×16 k-mesh for the density of states): 2.0 min on 16 vCPUs (AMD EPYC)."]}}